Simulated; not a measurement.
{"step": "N2H4* → NH2NH* + H*", "covered_by": "(MeCp)*, 3 in the cell, or 1.6 a nm²", "abbreviations": {"MeCp": "methylcyclopentadienyl, C6H7"}, "face": "Ir(211)", "about": "Part of a network of reactions for the thermal atomic layer deposition of Ir on itself. The slab was cut from the crystal at rev-vdW-DF2's lattice (a = 3.859 Å), and is 8.5 Å thick, with its lowest 50% of atoms held. It has (111) terraces three atoms wide, between (100) steps. In rev-vdW-DF2's tests of this slab with Cl, CO and an adatom, a finer k-mesh than the energies' moved an energy of adsorption by up to 0.008 eV (0.4%), a wider cell (where the site was the same) by 0.009 eV (0.5%), and more held layers by 0.02 eV (1.2%), where the percentages are of those energies' mean size.", "method": "Plane-wave PAW DFT in our DFT code. rev-vdW-DF2 made the structures and vibrations, from starts that learned potentials proposed, and r²SCAN+rVV10, optB88-vdW and RPBE are single points on those structures. optB88-vdW is close kin to rev-vdW-DF2, so their agreement shows little. RPBE has no dispersion, so it binds large fragments too weakly, to the slab and to each other. A star marks what is adsorbed. Energies are electronic, with no zero-point energy unless they say so. PET-MAD ran with D3 dispersion. The slab is Ir120, with its lowest 60 atoms held, in a cell of 1.82 nm² by 25 Å, with a dipole correction. Its k-mesh is 2×2 shifted for structures and 2×2 shifted for energies, which are extrapolated from a Gaussian smearing of 0.2 eV. Each energy had a search for lower electronic states. rev-vdW-DF2's also tested for a magnet, and the other methods have spin only where it found one. In a bond or a structure the slab's atoms are marked (s) and the layer's (l), and z is from the slab's highest atom under the layer alone. Atoms count as bonded within 1.22 times the sum of their covalent radii plus 0.1 Å, and hollows of different stacking aren't told apart. Wavenumbers are with the slab held still, so by the reduced mass the stretch of a bond to one of its atoms is too low, by up to about half where that atom is much the lighter. The layer is held still too, so the stretch of a heavy atom's bond to one of its light atoms can be several times too low. The layer's copies are spectators, and whatever the equation names is added to them. Every structure has that same count, which stay whole on the slab but are arranged anew, and its energy is taken against the layer alone, as its own search arranged it, which needn't be the lowest way. What is added can squeeze the spectators into the rest of a small cell, which can cost more than on a wide face at this coverage. Only a metal atom that is added, bare or in a complex, may bond to spectators, and not if one of its ligands is their like. Any other bond to one counts as another species, and so as another step. Whether such a layer would form, or last at a process's temperature, isn't tested here. Each reactant and product is at its lowest found, in a cell of its own with the whole layer.", "the_layer_alone_in_rev-vdW-DF2": {"copies_by_their_bonds": {"C to 1 Ir (×5)": 2, "C to 1 Ir (×4)": 1}}, "search": "The learned potential PET-MAD began 18 scans and 40 guesses with the bonds half made, tried tops in 64 further arrangements of the spectators, and refined the lowest. DFT tried 3 of its lowest paths, and a lower one may exist. Moves between sites, of the spectators too, are taken to be faster than the step.", "known_errors": ["Against 15 barriers of small molecules on Ru, Rh, Ir and NiAl, derived from measurements (three are those of functionals that match molecular beams, one of them RPBE), the mean absolute error was 0.41 eV (46% of the mean size) in rev-vdW-DF2, 0.50 (55%) in r²SCAN+rVV10, 0.35 (39%) in optB88-vdW and 0.16 (18%) in RPBE. On average rev-vdW-DF2 put the 7 from the gas 0.56 eV (77%) too low, the 5 splittings on the surface 0.29 eV (31%) too low and the 3 recombinations 0.28 eV (22%) too high. In rev-vdW-DF2, 29 differences between them of over 0.2 eV (0.87 on average) were 58% off, and 86% had the right sign. So rev-vdW-DF2 missed our pass mark (0.2 eV and 25%, with differences under 50% off and 85% right in sign). RPBE met it. Trends between faces are barely tested. No measured case had a halogen, a precursor or a large ligand, or was on Mo or a silicide.", "That check is of clean faces. Among spectators only two values were checked, water's binding among O on Ru and CO's barrier to burning among O on Rh (with 0.44 of a layer, against the measured 0.5), and the mean absolute error was 0.18 eV (20% of the mean size) in rev-vdW-DF2, 0.33 (37%) in r²SCAN+rVV10, 0.18 (21%) in optB88-vdW and 0.27 (30%) in RPBE. These are too few for a pass.", "A lower arrangement may exist. A fragment that is no step's reactant has seldom had such a start.", "Of 161 random states and tops on covered faces, a search twice as long from another seed found one lower by over 0.1 eV for 29 (18%), by 1.12 eV at most, and only a higher one for 25. It found one for 1 of the 2 that had none.", "In 14 random cases with no spin in the narrower cells, VASP's r²SCAN+rVV10 gave the saddles' heights over their two ends within 0.008 eV of this program's on average (1.0% of their mean size), and 0.04 eV at worst."], "outcome": "The top is a saddle that was converged on DFT's forces, with a negative curvature along its mode. DFT relaxations from its two sides gave the structures before and after it. Those could stop at 0.05 eV/Å, so either may be a shelf and no true minimum.", "top_above_the_reactants_eV": {"covered": {"rev-vdW-DF2": 0.56, "r²SCAN+rVV10": 0.58, "optB88-vdW": 0.6, "RPBE": 0.63, "range": "0.07 eV, 12% of their mean size (0.04 eV without RPBE)"}, "clean": {"rev-vdW-DF2": 0.66, "r²SCAN+rVV10": 0.7, "optB88-vdW": 0.7, "RPBE": 0.75}}, "top_above_the_free_molecule_eV": {"covered": {"rev-vdW-DF2": -1.09, "r²SCAN+rVV10": -1.31, "optB88-vdW": -0.99, "RPBE": -0.1, "range": "1.21 eV, 139% of their mean size (0.32 eV without RPBE)", "signs": "agree"}, "clean": {"rev-vdW-DF2": -1.42, "r²SCAN+rVV10": -1.64, "optB88-vdW": -1.31, "RPBE": -0.48}}, "top_above_the_products_eV": {"covered": {"rev-vdW-DF2": 1.23, "r²SCAN+rVV10": 1.35, "optB88-vdW": 1.25, "RPBE": 1.28, "range": "0.12 eV, 9% of their mean size (0.12 eV without RPBE)"}, "clean": {"rev-vdW-DF2": 1.19, "r²SCAN+rVV10": 1.33, "optB88-vdW": 1.18, "RPBE": 1.14}}, "reaction_energy_eV": {"covered": {"rev-vdW-DF2": -0.67, "r²SCAN+rVV10": -0.77, "optB88-vdW": -0.66, "RPBE": -0.65, "range": "0.12 eV, 17% of their mean size (0.11 eV without RPBE)", "signs": "agree"}, "clean": {"rev-vdW-DF2": -0.53, "r²SCAN+rVV10": -0.63, "optB88-vdW": -0.48, "RPBE": -0.38}}, "rise_of_the_top_from_the_clean_face_eV": {"rev-vdW-DF2": 0.33, "r²SCAN+rVV10": 0.34, "optB88-vdW": 0.32, "RPBE": 0.38, "range": "0.06 eV, 18% of their mean size (0.02 eV without RPBE)", "signs": "agree"}, "rates": {"about": "By transition-state theory, at kT/h over the highest in free energy of the top and the two sides, with no tunnelling, diffusion or count of equivalent paths. Where two fragments meet, a constant is per site, and is to be multiplied by both coverages. The adsorbate's atoms vibrate harmonically on a rigid slab, with imaginary modes and those under 50 cm⁻¹ raised to that, which understates the entropy of what is loosely bound. They leave out the layer's own vibrations and the entropy of its arrangements.", "°C": [200, 300, 400], "forward": {"rev-vdW-DF2_zero_point_change_to_the_top_eV": -0.22, "rev-vdW-DF2_prefactor_over_the_top_at_300_°C_per_s": "3.7e+12", "log10_rate_constant_per_s": {"rev-vdW-DF2": [8.9, 9.6, 10.1], "r²SCAN+rVV10": [8.6, 9.4, 9.9], "optB88-vdW": [8.5, 9.2, 9.8], "RPBE": [8.1, 9.0, 9.6], "range": [0.8, 0.6, 0.5], "range_without_RPBE": [0.4, 0.4, 0.3]}}, "backward": {"rev-vdW-DF2_zero_point_change_to_the_top_eV": -0.06, "rev-vdW-DF2_prefactor_over_the_top_at_300_°C_per_s": "5.1e+12", "log10_rate_constant_per_s": {"rev-vdW-DF2": [0.2, 2.4, 4.0], "r²SCAN+rVV10": [-1.1, 1.3, 3.1], "optB88-vdW": [-0.1, 2.2, 3.8], "RPBE": [-0.4, 2.0, 3.6], "range": [1.3, 1.1, 0.9], "range_without_RPBE": [1.3, 1.1, 0.9]}}, "from_the_gas": {"about": "Of an ideal gas that is trapped at every collision, and then either leaves or takes this step, on 15 sites a nm². It assumes a free way to where the path begins, which may be a ready hole in the layer, so the real chance may be orders of magnitude lower.", "collisions_per_site_and_s_at_10_Pa": [14000.0, 13000.0, 12000.0], "log10_chance_per_collision_if_the_way_in_is_free": {"rev-vdW-DF2": [0.0, 0.0, 0.0], "r²SCAN+rVV10": [0.0, 0.0, 0.0], "optB88-vdW": [0.0, 0.0, 0.0], "RPBE": [-2.0, -2.3, -2.5], "range": [2.0, 2.3, 2.5], "range_without_RPBE": [0.0, 0.0, 0.0]}}}, "in_rev-vdW-DF2": {"apart": {"N2H4*": "N to 1 Ir (×2)", "H*": "H to 2 Ir", "NH2NH*": "N to 1 Ir (×2)"}, "along_the_path": {"before": {"eV_against_the_top_on_the_structures_mesh": -0.57, "parting_N1–H2_Å": 1.05, "bonded": "N to 1 Ir (×2)"}, "top": {"eV_against_the_top_on_the_structures_mesh": 0.0, "parting_N1–H2_Å": 1.48, "bonded": "N to 1 Ir (×2); H to 1 Ir"}, "after": {"eV_against_the_top_on_the_structures_mesh": -0.71, "parting_N1–H2_Å": 3.18, "bonded": "N to 1 Ir (×2); H to 2 Ir"}}, "at_the_top": {"bonds_to_the_slab_Å": {"N1–Ir(s)": [2.06], "H2–Ir(s)": [1.78], "N4–Ir(s)": [2.15]}, "own_bonds_Å": {"N1–H3": 1.03, "N1–N4": 1.44, "N4–H5": 1.03, "N4–H6": 1.03}, "bader_charge_e": 0.01, "bader_charges_e": {"N1": -0.65, "H2": 0.19, "H3": 0.36, "N4": -0.66, "H5": 0.39, "H6": 0.39}, "work_function_eV": {"the_layer_alone": 4.12, "with_it": 3.7}, "wavenumbers_cm-1": "1039i 129 209 275 392 424 514 582 838 897 1030 1045 1182 1280 1533 3225 3335 3365", "to_the_nearest_spectators_Å": ["H3–H(l) 2.96", "H2–H(l) 3.58", "H6–H(l) 3.74"], "structure_Å": "N1 0.00 0.00 1.43; H2 1.01 -0.05 0.34; H3 0.27 -0.46 2.30; N4 -0.39 1.38 1.62; H5 -0.91 1.50 2.49; H6 0.44 1.99 1.60; Ir(s) -1.15 -0.86 -0.05; Ir(s) 1.13 -0.41 -1.39; Ir(s) -1.66 1.84 -0.05; H(l) 0.40 -3.41 2.57; H(l) 3.98 0.18 2.33; H(l) 2.98 4.69 2.12"}}, "notes": ["Some of the clean face's values are from a cell of another width."], "doubts": ["The barrier to getting through the layer from the gas has no estimate here, and may be what limits this step."], "run_times": ["a search for a fragment's layers with the learned potential PET-MAD (224 atoms): 5,634 s on 16 vCPUs (AMD EPYC).", "anneals by molecular dynamics, and relaxations with a learned potential, and not DFT (159 atoms): 67 s on one shared H100.", "relaxations with a learned potential, and not DFT (159 atoms): 1 s on one shared H100.", "rev-vdW-DF2 relaxation of a slab in our DFT code, 4 runs (159 atoms): 487 to 920 s each on 16 vCPUs (AMD EPYC).", "rev-vdW-DF2 single point on a slab in our DFT code, with a search for lower electronic states, 4 runs (159 to 165 atoms): 77 to 511 s each on 16 vCPUs (AMD EPYC).", "a search for a fragment's poses with the learned potential PET-MAD (126 atoms): 364 s on 16 vCPUs (AMD EPYC).", "a search for a step's saddles with the learned potential PET-MAD, 2 runs (126 to 165 atoms): 1,216 to 2,829 s each on 16 vCPUs (AMD EPYC, Intel Xeon).", "a search for a fragment's poses among spectators with the learned potential PET-MAD (165 atoms): 655 s on 16 vCPUs (AMD EPYC).", "rev-vdW-DF2 search for a saddle and its ends in our DFT code, with the learned potential PET-MAD choosing the steps (165 atoms): 3,915 s on 16 vCPUs (Intel Xeon).", "r²SCAN+rVV10 single point on a slab in our DFT code, with a search for lower electronic states, 2 runs (159 to 165 atoms): 339 to 990 s each on 16 vCPUs (AMD EPYC, Intel Xeon).", "optB88-vdW single point on a slab in our DFT code, with a search for lower electronic states, 2 runs (159 to 165 atoms): 86 to 210 s each on 16 vCPUs (AMD EPYC, Intel Xeon).", "RPBE single point on a slab in our DFT code, with a search for lower electronic states, 2 runs (159 to 165 atoms): 78 to 82 s each on 16 vCPUs (AMD EPYC).", "rev-vdW-DF2 force constants of an adsorbate by finite differences in our DFT code (165 atoms): 1,811 s on 16 vCPUs (Intel Xeon)."]}